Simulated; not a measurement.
{"formula": "Sc5HfIn2", "space_group": "Pbam", "property": "plasma frequency and Fermi velocity", "method": {"name": "r²SCAN", "program": "The DFT code and BoltzTraP2 26.3.1", "known_error": "In our tests on 28 metals, its plasma frequencies missed the measured ones by 13% in the median and were mostly too high, most of all in the magnets Fe and FeSn, at 1.7 and 2.6 times the measured."}, "notes": ["BoltzTraP2 interpolated the bands from 704 irreducible k-points. The sums over the Fermi surface are at 300 K, without spin–orbit coupling. The plasma frequency is Drude's, unscreened. All electrons are taken to have one mean free path λ, which isn't calculated. Correlations that make electrons heavier are left out.", "These are the figures of the magnetic order that is given, and can change much with that order.", "The remaining notes are on the crystal's structure and ground state.", "r²SCAN can give a metal moments that are too large, or that the real one lacks, and can choose the wrong order."], "structure": {"cell": {"a": 6.38, "b": 12.761, "c": 4.495}, "sites": [["Sc", "2a", 0, 0, 0], ["Sc", "4g", -0.0024, 0.251, 0], ["Sc", "4h", 0.2474, 0.6229, 0.5], ["Hf", "2c", 0, 0.5, 0], ["In", "4h", 0.2506, 0.875, 0.5]], "relaxed_in": "r²SCAN", "starting_structure": "a calculated one from the Alexandria database"}, "values": {"plasma_frequency_eV": 2.5, "rms_fermi_velocity_1e5_m_per_s": 2.82, "resistivity_times_mean_free_path_1e-16_ohm_m2": 24.6, "lowest_plasma_frequency_eV": 2.31, "highest_plasma_frequency_eV": 2.68, "resistivity_times_mean_free_path_along_best_axis_1e-16_ohm_m2": 21.3, "resistivity_times_mean_free_path_along_worst_axis_1e-16_ohm_m2": 29.3, "spin_polarisation_of_current_percent": -14}, "ground_state": {"method": "r²SCAN", "program": "dft", "energy_above_hull_meV_per_atom": 63, "magnetic_order": "ferromagnetic"}, "notes_on_the_results": {"notes": ["The plasma frequency is 2.68 eV along c, 2.51 along a and 2.31 along b, with a root mean square of 2.50.", "The resistivity times λ is 21.3 × 10⁻¹⁶ Ω m² along c, 24.4 along a and 29.3 along b, with a harmonic mean of 24.6.", "The mean plasma frequency is 1.64 eV for the majority spin and 1.89 eV for the minority spin, which add in squares. In these sums the two spins have 0.48 and 0.21 states per eV and atom, with root-mean-square velocities of 2.20 and 3.90 × 10⁵ m/s. With one relaxation time, the current's spin polarisation is 14%, in favour of the minority spin."]}, "run_times": {"this_property": ["r²SCAN single point with band energies, 8 runs (16 atoms, 240 k-points, spin-polarised): from 41 s (bands at 50 k-points) to 2.4 min (bands at 320 k-points) on 16 vCPUs, summing to 11 min.", "BoltzTraP2, band interpolation and Boltzmann transport, 4 runs (16 atoms): from 4 s (22 bands, 50 irreducible k-points) to 9 s (24 bands, 704 irreducible k-points) on 4 vCPUs (AMD EPYC), summing to 24 s.", "Together these used 3.0 vCPU-hours."]}}